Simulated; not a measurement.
{"formula": "Cs2HgI", "space_group": "Cmcm", "property": "relaxed structure and formation energy", "method": {"name": "r²SCAN+rVV10", "program": "dft"}, "notes": ["A learned potential took the relaxation's first steps, and DFT finished it. No distortion of lower symmetry was looked for, except any that an order of spins or orbitals brings, so the crystal may be unstable against one.", "The values with spin–orbit coupling rest on a further run, with no atom moved. All the others leave it out.", "The hull is built from a list of measured and predicted phases of these elements, in the same method. Most of those were relaxed by a learned potential and then loosely by DFT, which in a few left the potential's cell as it was.", "The states at the Fermi level are averaged over about 0.1 eV.", "A label such as Cs1 counts that element's sites, in the structure's order.", "The formation energy is relative to bcc Cs, solid Hg and solid I₂.", "Our list of phases has no other structure of this formula, so none was compared."], "values": {"formation_energy_eV_per_atom": -0.964, "energy_above_hull_meV_per_atom": 58, "cohesive_energy_eV_per_atom": 1.9, "band_gap_eV": 0.0, "states_at_fermi_level_per_eV_per_atom": 0.45, "unenhanced_sommerfeld_coefficient_mJ_per_K2_per_mol_of_atoms": 1.05, "density_g_per_cm3": 4.68, "volume_Å3_per_atom": 52.66, "magnetic_order": "none", "formation_energy_with_spin_orbit_eV_per_atom": -0.967, "band_gap_with_spin_orbit_eV": 0.0, "states_at_fermi_level_with_spin_orbit_per_eV_per_atom": 0.43, "dimensions_of_bonding": 3, "is_polar": false, "nearest_neighbours_Å": {"Hg–Hg": 3.04, "Cs–I": 3.78}, "neighbours": {"Cs1": "1 I at 3.78 Å and 6 Hg (2 at 3.87 and 4 at 3.94 Å)", "Cs2": "5 I (1 at 3.80 and 4 at 3.81 Å)", "Hg": "2 Hg at 3.04 Å (117° apart) and 6 Cs (2 at 3.87 and 4 at 3.94 Å)", "I": "6 Cs (1 at 3.78, 1 at 3.80 and 4 at 3.81 Å) [ICs₆ octahedron, angles 83 to 97°]"}, "lowest_mixture_of_other_formulas": [{"formula": "CsHg", "space_group": "P-1", "share_of_atoms": 0.5, "formation_energy_eV_per_atom": -0.242, "structure_is_from": "the Materials Project"}, {"formula": "CsI", "space_group": "Pm-3m", "share_of_atoms": 0.5, "formation_energy_eV_per_atom": -1.802, "structure_is_from": "the Materials Project"}], "energy_above_that_mixture_meV_per_atom": 58}, "structure": {"cell": {"a": 5.513, "b": 29.52, "c": 5.177}, "sites": [["Cs", "4c", 0, 0.0649, 0.25], ["Cs", "4c", 0, 0.3218, 0.25], ["Hg", "4c", 0, 0.473, 0.25], ["I", "4c", 0, 0.193, 0.25]], "relaxed_in": "r²SCAN+rVV10", "before_relaxation": {"source": "a calculated one from the Alexandria database", "space_group": "Cmcm", "cell": {"a": 5.506, "b": 31.237, "c": 5.483}, "sites": [["Cs", "4c", 0, 0.0646, 0.25], ["Cs", "4c", 0, 0.3151, 0.25], ["Hg", "4c", 0, 0.4757, 0.25], ["I", "4c", 0, 0.1902, 0.25]]}}, "notes_on_the_results": {"notes": ["Weak moments appear on a coarse mesh of k-points, but not on the finest."], "on_the_method": {"known_error": "On compounds with a large volume per atom in our tests, it missed measured formation enthalpies by 0.06 eV per atom and volumes by 1.7% on average. Its competing phases and elements may have used any of our builds. Put on one zero, their energies agreed within 0.13 meV per atom in nine of ten, but about one magnetic run in fifty ended in another state."}}, "run_times": {"relaxation_and_ground_state": ["The learned potential PET-MAD, first guess at the structure, which DFT may not use (8 atoms): 11 s on 4 vCPUs (AMD EPYC).", "r²SCAN+rVV10 single point, 4 runs (8 atoms): from 8 s (80 k-points, light settings) to 30 s (80 k-points, spin-polarised, light settings) on 4 vCPUs, summing to 82 s.", "r²SCAN+rVV10 relaxation, 4 runs (8 atoms, spin-polarised): from 7 s (96 k-points, 2 steps) to 50 s (200 k-points, 9 steps) on 16 vCPUs (AMD EPYC), summing to 1.9 min.", "r²SCAN+rVV10 single point with band energies (8 atoms, 120 k-points, bands at 116 k-points): 13 s on 16 vCPUs (AMD EPYC).", "r²SCAN+rVV10 single point with density of states (8 atoms, 60 k-points, 480-point k-mesh for the density of states): 10 s on 16 vCPUs (AMD EPYC).", "r²SCAN+rVV10+SOC single point with density of states (8 atoms, 60 k-points, 480-point k-mesh for the density of states): 34 s on 16 vCPUs (Intel Xeon).", "Together these used 52 vCPU-minutes."]}}